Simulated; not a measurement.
{"formula": "LaBe13", "space_group": "Fm-3c", "property": "orbital make-up of the electronic states", "method": {"name": "r²SCAN, with Löwdin's projections of the states", "program": "our DFT code", "known_error": "In our tests on 61 crystals, our DFT code and VASP agreed within 0.05 eV on a centre and 1 point on a share nine times in ten, but another choice of orbitals often changes a share by 10 to 60% of itself, and typically moves a centre by 0.1 eV, or by 0.3 for an early metal's d and 0.7 for a metal's p."}, "notes": ["Our DFT code projects the states on free atoms' orbitals, made orthogonal by Löwdin's method, and our own script averages over energy, so counts and shares are approximate.", "A shell's centre is the mean energy of the middle 80% of its filled states, over all its element's atoms, and its marks are the means around their 10% and 90% points. Its count includes its share of the bonds, so a formally empty shell has one too.", "Energies are from the Fermi level, and states are counted down to −12 eV, or −17 for La 5d. A shell may have gaps between its marks, so its centre is a mean and needn't be a level. Weight in a distant band can pull a mark far out, and the centre too.", "Densities of states are of both spins, and are converged to about 5%, except beside narrow peaks and in dips. Those at the Fermi level are averaged over about 0.1 eV, so beside a steep edge they take in its tail.", "The d shell of La is wide enough to take in part of the neighbours' states, so its weight in the filled states and at the Fermi level can be too high.", "The f shell of La is empty in the free atom, so its count is mixed in from other states, and its weight in the filled states and at the Fermi level depends much on the projection."], "caution": "Some of these results are doubtful; see the notes after them.", "values": {"filled_shells": {"La 5d": {"electrons_per_atom": 2.2, "centre_eV": -2.5, "lower_mark_eV": -5.7, "upper_mark_eV": -0.4}, "La 4f": {"electrons_per_atom": 0.1, "centre_eV": -2.04, "lower_mark_eV": -4.4, "upper_mark_eV": -0.4}}, "states_at_the_fermi_level_per_eV_per_atom": 0.2, "mean_states_per_eV_per_atom_in_ranges_from_the_fermi_level": {"−1.5 to 0 eV": 0.22, "−0.3 to 0 eV": 0.22, "0 to 0.3 eV": 0.19, "0 to 1.5 eV": 0.15}, "shares_at_the_fermi_level_percent": {"La 5d": 23, "La 4f": 2, "the rest": 75}, "states_at_the_fermi_level_per_eV_per_atom_of_its_element": {"La 5d": 0.63, "La 4f": 0.044}}, "structure": {"cell": {"a": 10.408}, "sites": [["La", "8a", 0.25, 0.25, 0.25], ["Be", "8b", 0, 0, 0], ["Be", "96i", 0, 0.1117, 0.175]], "relaxed_in": "r²SCAN", "starting_structure": "a calculated one from the Materials Project"}, "ground_state": {"method": "r²SCAN", "program": "our DFT code", "energy_above_hull_meV_per_atom": 0, "magnetic_order": "none"}, "notes_on_the_results": {"notes": ["Within 1.5 eV of the Fermi level the density of states, per eV and atom and averaged over about 0.1 eV, is highest (0.39) at −1.15 eV. Within 1.5 eV of the Fermi level it is lowest (0.076) at −0.60 eV.", "The rest of the states lies in shells that aren't named, such as most elements' outer s, or in no orbital, as between the atoms. At the Fermi level it is so large that the named shells are a poor description. Most metals' empty p shells aren't projected on, so their neighbours' counts and shares take in part of that weight."]}, "run_times": {"this_property": ["Our DFT code, r²SCAN single point with density of states (28 atoms, 6×6×6 k-mesh, 11×11×11 k-mesh for the density of states): 10 s on 16 vCPUs (AMD EPYC)."]}}